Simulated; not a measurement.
{"formula": "RbKCo2Se4", "space_group": "C2", "property": "orbital make-up of the electronic states", "method": {"name": "r²SCAN+rVV10, with Löwdin's projections of the states", "program": "our DFT code", "known_error": "In our tests on 61 crystals, our DFT code and VASP agreed within 0.05 eV on a centre and 1 point on a share nine times in ten, but another choice of orbitals often changes a share by 10 to 60% of itself, and typically moves a centre by 0.1 eV, or by 0.3 for an early metal's d and 0.7 for a metal's p."}, "notes": ["Our DFT code projects the states on free atoms' orbitals, made orthogonal by Löwdin's method, and our own script averages over energy, so counts and shares are approximate.", "The remaining notes are on the crystal's structure and ground state.", "Without a U, r²SCAN+rVV10 can turn an insulating sulfide or selenide with moments into a metal, as r²SCAN did GaV₄S₈ in our tests, though most such metals had no gap in HSE06 either.", "r²SCAN+rVV10 can give a metal moments that are too large, or that the real one lacks, and can choose the wrong order."], "caution": "The crystal's structure or ground state is in some doubt; see the notes after the results.", "structure": {"cell": {"a": 7.214, "b": 11.596, "c": 5.606, "beta": 113.22}, "sites": [["Rb", "2a", 0, 0, 0], ["K", "2b", 0, 0.7247, 0.5], ["Co", "2a", 0, 0.3611, 0], ["Co", "2b", 0, 0.3553, 0.5], ["Se", "4c", 0.1918, 0.4725, 0.3501], ["Se", "4c", 0.2, 0.2473, 0.8558]], "relaxed_in": "r²SCAN+rVV10", "starting_structure": "a calculated one from the Open Quantum Materials Database"}, "values": {"filled_shells": null, "shares_at_the_fermi_level_percent": null}, "ground_state": {"method": "r²SCAN+rVV10", "program": "our DFT code", "energy_above_hull_meV_per_atom": 48, "magnetic_order": "antiferromagnetic", "kind_of_order_is_decided_in_this_method": false}, "notes_on_the_results": {"notes": ["A run for this analysis departs from the ground state's: a moment differs by 0.44 μB. So one of the two isn't converged, or they are in different states. For that reason its figures, which follow, don't count as the crystal's values. Filled states per atom, of the shells that this analysis covers, with their centre, and in brackets their mean energies around the 10% and the 90% mark: Rb 4p, 6.0 electrons at −10.92 eV (−10.99 to −10.84); K 3p, 6.0 electrons at −14.03 eV (−14.10 to −13.78); Co 3d, 7.5 electrons at −2.93 eV (−4.56 to −0.56); Se 4p, 4.8 electrons at −2.66 eV (−4.57 to −0.61). Energies are from the Fermi level, and states are counted down to −12 eV, or −17 for Rb 4p, K 3p and Se 4p. A shell may have gaps between its marks, and a little weight in a distant band can pull either one far out.", "A run for this analysis departs from the ground state's: a moment differs by 0.44 μB. So one of the two isn't converged, or they are in different states. For that reason its figures, which follow, don't count as the crystal's values. States at the Fermi level, per eV and per atom of each element: Co 3d 0.776 and Se 4p 0.283. So the states there are 56% Co 3d, 41% Se 4p and 3% in other orbitals. All the states, of both spins, per eV and atom: 0.346 at the Fermi level. Below it they average 0.705 over 0.3 eV and 0.671 over 1.5 eV, and above it 0.348 and 0.618. Within 1.5 eV of the Fermi level, and averaged over about 0.1 eV, that density is highest (1.36) at +1.40 eV. It is lowest (0.18) at −1.45 eV. The empty d shells of Rb and K aren't projected on, though those of Ca, Sr and Ba are. So the other atoms' figures take in part of that weight, and can read up to about a fifth higher than they would beside one of those three.", "The remaining notes are on the crystal's structure and ground state.", "The magnetic order is undecided, since the lowest states are too close to rank with confidence."]}, "run_times": {"this_property": ["Our DFT code, r²SCAN+rVV10 single point with density of states (16 atoms, 126 k-points, 780-point k-mesh for the density of states, spin-polarised): 16 min on 16 vCPUs (Intel Xeon).", "Our DFT code, r²SCAN+rVV10 single point with density of states (16 atoms, 440 k-points, 780-point k-mesh for the density of states, spin-polarised): 19 min on 32 vCPUs (Intel Xeon).", "Together these used 15 vCPU-hours."]}}